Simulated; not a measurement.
{"formula": "Cs3Sb2I9", "space_group": "P-3m1", "property": "relaxed structure and ground state", "method": {"name": "HSEsol", "program": "dft", "in_general": "The crystal is relaxed with density functional theory in a plane-wave PAW code, using HSEsol, a hybrid of PBEsol with a quarter of exact exchange at short range, with spin. DFT starts from a learned potential's guess (PET-MAD or PET-OMat) where that lies near the starting structure, and from the starting structure too where the guess goes far. A few collinear magnetic orders are tried wherever a moment survives, and the relaxation keeps the starting symmetry unless such an order lowers it. All this is at 0 K, for perfectly ordered crystals, without zero-point energy, spin–orbit coupling, a Hubbard U or long-range dispersion forces. Here r²SCAN relaxes each crystal first and searches its magnetic orders. HSEsol then relaxes it again on a coarser k-mesh, and its energy is corrected to the usual mesh by the change that r²SCAN shows between the two. In HSE06, where we tested it, that leaves an error of about 2 meV per atom in an insulator, and up to 20 in a metal. Where both functionals give a crystal no moments and a gap of over 0.15 eV, and r²SCAN shows that the coarser mesh displaces its structure, that is corrected in the same way.", "caveats": ["Spin–orbit coupling, which is left out, may narrow this gap. In our tests on 207 iodides, pooled over methods from PBE and r²SCAN to hybrids and G₀W₀, it took 0.2 eV off the gap in the median, and up to 0.5.", "HSEsol keeps HSE06's screening length, which HSE06's authors chose partly by its agreement with 13 solids' measured band gaps, and this crystal may have been among them."]}, "structure": {"cell": {"a": 8.386, "c": 10.321}, "sites": [["Cs", "1a", 0, 0, 0], ["Cs", "2d", "1/3", "2/3", 0.3266], ["Sb", "2d", "1/3", "2/3", 0.8115], ["I", "3e", 0.5, 0, 0], ["I", "6i", 0.1676, 0.8324, 0.662]], "relaxed_in": "HSEsol", "starting_structure": "a measured one from the Crystallography Open Database", "before_relaxation": {"space_group": "P-3m1", "cell": {"a": 8.435, "c": 10.39}, "sites": [["Cs", "1a", 0, 0, 0], ["Cs", "2d", "1/3", "2/3", 0.3257], ["Sb", "2d", "1/3", "2/3", 0.8096], ["I", "3e", 0.5, 0, 0], ["I", "6i", 0.1677, 0.8323, 0.6608]]}}, "values": {"volume_Å3_per_atom": 44.9, "density_g_per_cm3": 4.71, "formation_energy_eV_per_atom": -0.985, "band_gap_eV": 1.82, "least_direct_gap_eV": 1.84, "magnetic_order": "none"}, "measured": ["Measured at an unlisted temperature: a = 8.435 Å and c = 10.390 Å (Zhurnal Strukturnoi Khimii 40, 705, 1999; COD 1520793). The relaxed volume is 1.8% smaller. In the measured cell, the relaxed fractional coordinates put every atom within 0.02 Å of its measured place."], "notes_on_the_results": {"notes": ["Relaxed Cs₃Sb₂I₉: space group P-3m1, 14 atoms in the primitive cell, 44.90 Å³ per atom, 4.71 g/cm³", "Neighbours: Cs1 has 12 I (6 at 4.19 and 6 at 4.25 Å) [CsI₁₂ cuboctahedron]. Cs2 has 12 I (3 at 4.15, 6 at 4.19 and 3 at 4.22 Å) [CsI₁₂ cuboctahedron]. Sb has 6 I (3 at 2.86 and 3 at 3.11 Å) [SbI₆ octahedron, angles 85 to 94°]. I1 has 2 Sb at 3.11 Å (180° apart) and 4 Cs (2 at 4.15 and 2 at 4.19 Å). I2 has 1 Sb at 2.86 Å and 4 Cs (2 at 4.19, 1 at 4.22 and 1 at 4.25 Å).", "Formation energy: −0.985 eV per atom, from bcc Cs (space group Im-3m), rhombohedral Sb (space group R-3m) and solid I₂ (space group Cmce).", "Magnetism: no moments.", "r²SCAN had relaxed the crystal to 47.51 Å³ per atom.", "Band gap (HSEsol): 1.82 eV, indirect, from a point near k = (0.13, 0.07, 0) to Γ. At their nearest, the two edges' k-points lie 0.15 Å⁻¹ apart. The least direct gap is 1.84 eV, at Γ. Spin–orbit coupling, which is left out, may narrow this gap. In our tests on 207 iodides, pooled over methods from PBE and r²SCAN to hybrids and G₀W₀, it took 0.2 eV off the gap in the median, and up to 0.5. On this structure r²SCAN's gap is 1.57 eV, and its least direct gap is 1.59 eV. Here k is in the reciprocal axes of the conventional cell."]}, "run_times": {"this_calculation": ["r²SCAN single point, 3 runs (14 atoms): from 5 s (9 k-points) to 17 s (100 k-points) on 4 vCPUs, summing to 34 s.", "r²SCAN relaxation (14 atoms, 18 k-points, 7 steps): 35 s on 4 vCPUs (Intel Xeon 6975P-C).", "r²SCAN relaxation (14 atoms, 72 k-points, 2 steps): 13 s on 16 vCPUs (Intel Xeon).", "HSEsol relaxation (14 atoms, 9 k-points, 7 steps): 3.6 min on 16 vCPUs (AMD EPYC 9R45).", "r²SCAN single point with band energies (14 atoms, 18 k-points, bands at 35 k-points): 3 s on one H100 GPU.", "r²SCAN single point with band energies (14 atoms, 18 k-points, bands at 23 k-points): 23 s on 4 vCPUs (Intel Xeon 6975P-C).", "HSEsol single point with band energies (14 atoms, 18 k-points, bands at 1 k-point): 3.0 min on 16 vCPUs (Intel Xeon).", "Together these used 1.9 vCPU-hours and 3 s of an H100."]}}